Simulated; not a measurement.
{"formula": "Ca3Pt4Ga2", "space_group": "C2/m", "property": "electric field gradients and quadrupole couplings", "method": {"name": "r²SCAN", "program": "dft", "known_error": "These runs use's own PAW data, which differ from the ground state's."}, "notes": ["The gradients are for atoms at rest. Vzz is the tensor's principal value of largest size. A coupling is the size of eQVzz/h, for the isotope's tabulated quadrupole moment Q (Stone, IAEA, INDC(NDS)-0833, 2021). A site's number counts its element's sites in the structure's order.", "Spin–orbit coupling is left out, which can move the gradients at and beside Pt. In our tests it moved some heavy elements' by next to nothing, and Bi's in Bi₂Se₃ by over half."], "caution": "Some of these results are doubtful; see the notes after them.", "structure": {"cell": {"a": 10.442, "b": 4.25, "c": 8.654, "beta": 100.81}, "sites": [["Ca", "2a", 0, 0, 0], ["Ca", "4i", 0.3825, 0, 0.6165], ["Pt", "4i", 0.0949, 0, 0.6309], ["Pt", "4i", 0.2757, 0, 0.9107], ["Ga", "4i", 0.3114, 0, 0.2213]], "relaxed_in": "r²SCAN", "starting_structure": "a calculated one from the Alexandria database"}, "values": {"sites": {"Ca1": {"Vzz_1e21_V_per_m2": -3.86, "asymmetry": 0.71, "isotope": "43Ca", "quadrupole_coupling_size_MHz": 3.8, "highest_NQR_line_MHz": 0.771}, "Ca2": {"Vzz_1e21_V_per_m2": -3.26, "asymmetry": 0.4, "isotope": "43Ca", "quadrupole_coupling_size_MHz": 3.21, "highest_NQR_line_MHz": 0.677}, "Pt1": {"Vzz_1e21_V_per_m2": -33.7, "asymmetry": 0.88, "Vzz_axis": "towards a neighbouring Pt"}, "Pt2": {"Vzz_1e21_V_per_m2": 23.0, "asymmetry": 0.31, "Vzz_axis": "along a"}, "Ga": {"Vzz_1e21_V_per_m2": 10.8, "asymmetry": 0.31, "isotope": "69Ga", "quadrupole_coupling_size_MHz": 44.5, "highest_NQR_line_MHz": 22.6}}}, "ground_state": {"method": "r²SCAN", "program": "dft", "energy_above_hull_meV_per_atom": 64, "magnetic_order": "none"}, "notes_on_the_results": {"notes": ["By Löwdin's projections in the DFT code, Pt1's d orbitals hold 9.12 electrons, and dxy + dx²−y² − (dxz + dyz)/2 − dz² is +0.10, with z along the axis of Vzz; Pt2's d orbitals hold 9.09 electrons, and dxy + dx²−y² − (dxz + dyz)/2 − dz² is −0.13, with z along the axis of Vzz. These counts move charge from anions to cations, so they compare only between sites with like neighbours, and to about 0.03 electron. A positive imbalance makes Vzz more positive, but uneven p orbitals, which aren't counted, often outweigh it.", "The gradient at Pt1 and Pt2 is what is left of large parts that cancel.", "At Ca1, Ca2 and Ga, a coarser mesh of k-points may change the gradient by up to a quarter, or by 0.04 × 10²¹ V/m² where it is small.", "We haven't compared a gradient at Pt1 and Pt2 with measurement, so the known error doesn't cover it.", "Where the asymmetry is near 1, Vzz's sign and axis say little."]}, "run_times": {"this_property": ["r²SCAN single point with electric field gradients (9 atoms, 2,430 k-points): 53 s on 16 vCPUs (Intel Xeon).", "r²SCAN single point with electric field gradients on a coarser k-mesh as a check (9 atoms, 1,176 k-points): 92 s on 4 vCPUs (Intel Xeon).", "r²SCAN single point (9 atoms, 480 k-points): 9 s on 16 vCPUs (AMD EPYC).", "Together these used 23 vCPU-minutes."]}}